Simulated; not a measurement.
{"formula": "CrPd4Cu", "space_group": "P4/mmm", "property": "Bader charges", "method": {"name": "r²SCAN, with Bader's analysis of the density", "program": "our DFT code", "known_error": "In our tests on over 100 crystals, our DFT code's and VASP's mean charges of an element differed by 0.01 e in the median, and by about 0.3 e at most, in perchlorates, where our DFT code's match a calculation with all the electrons."}, "notes": ["Sites are numbered by element in the order of the structure's list, and are given only where an element's atoms differ by 0.05 e or more.", "A Bader charge is not an oxidation state: in a salt it's usually smaller, and in an alloy it also counts how the atoms share the space.", "Our own script averages the atoms' charges, and gives any maximum of the density on a bond between two like atoms of a non-metal or metalloid to those atoms.", "Electrons between the atoms, as in an electride, count as an atom's unless the density has a maximum there.", "The remaining notes are on the crystal's structure and ground state.", "r²SCAN puts the magnetic metals Cr, Fe and Co too low in energy beside many of their compounds, so one that has been made can seem unstable, most of all where that element is among its competing phases.", "r²SCAN can give a metal moments that are too large, or that the real one lacks, and can choose the wrong order."], "values": {"mean_charges_e": {"Cr": 0.88, "Pd": -0.29, "Cu": 0.26}, "charges_of_unlike_sites_e": {"Pd1": -0.16, "Pd2": -0.41}, "mean_basin_volumes_Å3": {"Cr": 10.7, "Pd": 15.8, "Cu": 10.9}}, "structure": {"cell": {"a": 2.758, "c": 11.168}, "sites": [["Cr", "1a", 0, 0, 0], ["Pd", "2g", 0, 0, 0.3446], ["Pd", "2h", 0.5, 0.5, 0.1641], ["Cu", "1d", 0.5, 0.5, 0.5]], "relaxed_in": "r²SCAN", "starting_structure": "a calculated one from the Alexandria database"}, "ground_state": {"method": "r²SCAN", "program": "our DFT code", "energy_above_hull_meV_per_atom": 12, "magnetic_order": "antiferromagnetic"}, "run_times": {"this_property": ["Our DFT code, r²SCAN single point with Bader charges (12 atoms, 486 k-points, spin-polarised): 20 s on 16 vCPUs (AMD EPYC)."]}}